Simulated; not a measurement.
{"formula": "Ba2RuRhGe2", "space_group": "P-4m2", "property": "one free layer's structure and bands, and the energy to peel it off the crystal", "method": {"name": "r²SCAN+rVV10", "program": "dft", "known_error": "Layers with moments or a Hubbard U are all but untested against measurement, and in our tests of r²SCAN+rVV10 on others its exfoliation energies lay within the wide scatter of measurements for three crystals and 35% under the one measurement for a fourth, and of gapless layers only graphene has been compared, whose work function it put 0.3 eV too low."}, "notes": ["Those differ slightly, which adds to the error of any difference between the runs, and can by itself fail a check.", "The layer's values leave out spin–orbit coupling.", "r²SCAN can give a metal moments that the real one lacks, so the layer's may be false, and so may the bands that it has with them.", "The layer was relaxed with about 14 Å of vacuum between its images, keeping its symmetry, and wasn't tested for distortions or unstable vibrations. Its cell is converged to about 0.3% by its stress, with any steps made between relaxations in fixed cells.", "The space group and the ground state are the bulk crystal's, as are the sizes of the errors in the later notes, though their warnings about the method hold for the layer too."], "caution": "Some of these results are doubtful; see the notes after them.", "structure": {"free_layer": {"layer_group_in_its_standard_setting": "p-4m2", "cell": {"a": 4.278, "b": 4.278, "gamma": 90.0}, "columns": ["element", "x", "y", "height_Å"], "atoms": [["Ba", 0.5, 0.0, -2.639], ["Ba", 0.0, 0.5, 2.639], ["Ru", 0.0, 0.0, 0.0], ["Rh", 0.5, 0.5, 0.0], ["Ge", 0.0, 0.5, -1.208], ["Ge", 0.5, 0.0, 1.208]], "relaxed_in": "r²SCAN+rVV10"}, "bulk_crystal": {"cell": {"a": 4.313, "c": 8.367}, "sites": [["Ba", "2g", 0, 0.5, 0.3072], ["Ru", "1a", 0, 0, 0], ["Rh", "1b", 0.5, 0.5, 0], ["Ge", "2g", 0, 0.5, 0.8559]], "relaxed_in": "r²SCAN+rVV10", "starting_structure": "a calculated one from the Open Quantum Materials Database"}}, "values": {"exfoliation_energy_meV_per_Å2": 32.1, "exfoliation_energy_meV_per_atom": 99, "layer_band_gap_eV": 0.0, "layer_states_at_fermi_level_per_eV_per_atom": 0.88, "layer_work_function_eV": 2.37, "layer_magnetic_order": "ferromagnetic", "layer_net_moment_μB_per_formula_unit": 0.46, "layer_thickness_between_outermost_nuclei_Å": 5.28, "layer_strain_when_freed_percent": -0.8, "layer_spacing_in_the_crystal_Å": 8.37, "shortest_contact_between_layers_Å": 4.44}, "ground_state": {"method": "r²SCAN+rVV10", "program": "dft", "energy_above_hull_meV_per_atom": 7, "magnetic_order": "none"}, "notes_on_the_results": {"notes": ["Unlike the crystal, the free layer has moments, from a start with parallel spins, which alone was tried.", "The shortest contact between the crystal's layers is Ba–Ba, which may be partly a chemical bond, unlike those in the van der Waals crystals of our tests."]}, "run_times": {"this_property": ["r²SCAN+rVV10 single point (6 atoms, 1,352 k-points): 35 s on 4 vCPUs (AMD EPYC).", "r²SCAN+rVV10 single point (6 atoms, 1,352 k-points): 29 s on 16 vCPUs (AMD EPYC).", "r²SCAN+rVV10 single point, 4 runs (6 atoms, 169 k-points, cell with vacuum): from 30 s to 4.7 min (spin-polarised) on 4 vCPUs (AMD EPYC), summing to 11 min.", "r²SCAN+rVV10 relaxation in a fixed cell, 3 runs (6 atoms, 169 k-points, spin-polarised, cell with vacuum): from 83 s (3 steps) to 2.1 min (4 steps) on 16 vCPUs (AMD EPYC), summing to 5.2 min.", "r²SCAN+rVV10 single point with band energies (6 atoms, 169 k-points, bands at 100 k-points, spin-polarised, cell with vacuum): 76 s on 16 vCPUs (AMD EPYC).", "Together these used 2.7 vCPU-hours."]}}